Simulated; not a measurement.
{"formula": "Ga2AlSb3", "space_group": "I-4m2", "property": "point defect", "of": {"defect": "Mg on Ga's site"}, "method": {"name": "r²SCAN+rVV10 supercell at one k-point, searched from several starting structures in PBEsol, corrected for its size, and set against HSE06's band edges", "program": "VASP 6.6.1, with our DFT code for the band edges and the permittivity, and pydefect 0.10.1 for the correction", "known_error": "Twenty-four acceptors' levels were 0.26 eV from measured ones on average, and mostly too deep; formation energies were 0.5 eV off for Schottky and Frenkel pairs, nearly all in halides, and a like calculation of neutral oxygen vacancies was 0.8 eV off."}, "notes": ["Charges from +1 to −1 were calculated, in a supercell of 54 atoms whose images lie 13.0 Å apart. There, at one mean-value k-point, away from Γ, VASP relaxed eight defect structures with PBEsol, and then, with r²SCAN+rVV10, the best at each charge that the defect held. A relaxation stops, often at its first step in the second functional, once it is predicted to gain under 4 meV more in the first or 8 meV in the second, and that gain is counted. One that runs out of steps may have up to 50 meV left. The size correction (after Kumagai and Oba) uses a static permittivity of 14.3 to 14.4 by axis.", "Only the nearest neighbours are listed, so longer bonds may be left out.", "The remaining notes are on the crystal's structure and ground state.", "Without spin–orbit coupling, a narrow gap in r²SCAN+rVV10 of a compound of Sb, Te, Hg or Tl can be too wide as well as too narrow.", "With spin–orbit coupling a gap in r²SCAN+rVV10 is usually too narrow, so it needn't be nearer the real one than the gap without."], "values": {"host_band_gap_eV": 1.18, "stable_charges": [0, -1], "transition_levels": [{"charges": "0/-1", "above_valence_band_eV": 0.02, "below_conduction_band_eV": 1.16, "kind": "shallow acceptor"}], "formation_energy_with_fermi_level_at_valence_band_top_eV": {"0": 0.91, "-1": 0.93}, "formation_energy_with_fermi_level_in_mid_gap_eV": 0.34, "growth_for_these_energies": {"favours_the_defect": "most", "chemical_potentials_from_elements_at_0_K_eV": {"Mg": -0.82, "Ga": -0.41}, "in_equilibrium_with": ["elemental Sb", "solid GaSb from the Materials Project", "solid Mg₃Sb₂ from the Materials Project"]}}, "structure": {"cell": {"a": 4.329, "c": 18.37}, "sites": [["Ga", "4e", 0, 0, 0.3328], ["Al", "2a", 0, 0, 0], ["Sb", "2c", 0, 0.5, 0.25], ["Sb", "4f", 0, 0.5, 0.584]], "relaxed_in": "r²SCAN+rVV10", "starting_structure": "a guess, made by putting other elements into another crystal's structure, and relaxing or resizing it with learned potentials"}, "ground_state": {"method": "r²SCAN+rVV10", "program": "our DFT code", "energy_above_hull_meV_per_atom": 3, "magnetic_order": "none"}, "notes_on_the_results": {"notes": ["Aligned by the mean electrostatic potential, HSE06's valence-band top lies 0.16 eV below r²SCAN+rVV10's, and its conduction-band bottom 0.19 eV above r²SCAN+rVV10's, whose gap is 0.83 eV with the supercell's settings. These values leave out spin–orbit coupling, which narrows the ground state's gap by 0.21 eV. Unless it is said below, a deep level stays put while those edges move, so its depth changes by that edge's shift.", "The level (0/−1) is shallow: no deeper state of its hole was found by a search that began in PBEsol, and a hydrogen-like model with a calculated band mass of 0.27 free-electron masses binds it by roughly 0.018 eV.", "At a charge of −1, it has 4 Sb at 2.71 Å, where Ga had 4 Sb at 2.65 Å.", "These energies put the crystal 3 meV per atom above its competing phases of other formulas, which is within the functional's error, so it is taken as level with them, which narrows the chemical potentials' range or fixes them.", "With the Fermi level less than 0.25 eV below the conduction-band bottom its energy is below zero, so it would form until it had pushed the Fermi level back."]}, "run_times": {"this_property": ["Our DFT code, r²SCAN single point, 2 runs (6 atoms): 6 s (64 k-points) and 9 s (243 k-points) on 4 vCPUs (AMD EPYC).", "Our DFT code, r²SCAN single point with band energies, 3 runs (6 atoms, 147 k-points): from 7 s (bands at 4 k-points) to 14 s (bands at 92 k-points) on 4 vCPUs (AMD EPYC), summing to 29 s.", "Our DFT code, HSE06 single point with band energies (6 atoms, 147 k-points, bands at 3 k-points): 72 s on 16 vCPUs (AMD EPYC).", "Our DFT code, r²SCAN DFPT Γ-point phonons, permittivity and Born charges with their ground state (6 atoms, 147 k-points, 1,176-point k-mesh for the density and further k-points of its own for the field's response): 53 s on 16 vCPUs (AMD EPYC).", "pydefect, finite-size charge corrections, 7 runs: 2 s each on 4 vCPUs (Intel Xeon), summing to 14 s.", "Its runs, timed or not, include those on the perfect crystal, and any on an element, but not those behind its hull of competing phases."]}}